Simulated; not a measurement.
{"step": "Al(CH3CH(CH2)CH3)(Me-amd)* → Al(CH3CH(CH2)CH3)* + Me-amd*", "abbreviations": {"CH3CH(CH2)CH3": "isobutyl, C4H9", "Me-amd": "N,N'-dimethylacetamidinate, C4H9N2"}, "face": "NiAl(100)", "about": "Part of a network of reactions for the thermal atomic layer deposition of NiAl on itself. The slab was cut from the crystal at rev-vdW-DF2's lattice (a = 2.881 Å), and is 8.6 Å thick, with its lowest 57% of atoms held and Al outermost. In rev-vdW-DF2 its surface energy is 26% above that of the lowest face that was tried, (110), at chemical potentials midway between those of the film's equilibria with its two neighbouring solids. In rev-vdW-DF2's tests of this slab with Cl, CO and an adatom, a finer k-mesh than the energies' moved an energy of adsorption by up to 0.02 eV (1.4%), a wider cell (where the site was the same) by 0.007 eV (0.4%), and more held layers by 0.03 eV (1.9%), where the percentages are of those energies' mean size.", "method": "Plane-wave PAW DFT in our DFT code. rev-vdW-DF2 made the structures and vibrations, from starts that learned potentials proposed, and r²SCAN+rVV10, optB88-vdW and RPBE are single points on those structures. optB88-vdW is close kin to rev-vdW-DF2, so their agreement shows little, and RPBE has no dispersion, so it binds large fragments too weakly. A star marks what is adsorbed. Each fragment is alone in its cell on a clean face, where a film that grows is crowded and rough. Energies are electronic, with no zero-point energy unless they say so. The slab is Al72Ni54, with its lowest 72 atoms held, in a cell of 1.49 nm² by 30 Å, with a dipole correction. Its k-mesh is 2×2 shifted for structures and 3×3 shifted for energies, which are extrapolated from a Gaussian smearing of 0.2 eV. Each energy had a search for lower electronic states. rev-vdW-DF2's also tested for a magnet, and the other methods have spin only where it found one. Wavenumbers are with the slab held still, so by the reduced mass the stretch of a bond to one of its atoms is too low, by up to about half where that atom is much the lighter. Reactants and products are each at their lowest found, and apart, from runs that aren't among those timed here. Atoms count as bonded within 1.22 times the sum of their covalent radii plus 0.1 Å, and hollows of different stacking aren't told apart.", "search": "The learned potential PET-MAD began 32 scans, and refined the lowest. Another learned potential climbed from 32 copies of the lowest tops. DFT tried 3 of the lowest paths, and a lower one may exist. Moves between sites and conformers are taken to be faster than the step. One calculator jumped between all these structures, which is the likely cause of any warning on its trajectory's energy.", "known_errors": ["Against 15 barriers of small molecules on Ru, Rh, Ir and NiAl, derived from measurements (three are those of functionals that match molecular beams, one of them RPBE), the mean absolute error was 0.41 eV (46% of the mean size) in rev-vdW-DF2, 0.50 (55%) in r²SCAN+rVV10, 0.35 (39%) in optB88-vdW and 0.16 (18%) in RPBE. On average rev-vdW-DF2 put the 7 from the gas 0.56 eV (77%) too low, the 5 splittings on the surface 0.29 eV (31%) too low and the 3 recombinations 0.28 eV (22%) too high. In rev-vdW-DF2, 29 differences between them of over 0.2 eV (0.87 on average) were 58% off, and 86% had the right sign. So rev-vdW-DF2 missed our pass mark (0.2 eV and 25%, with differences under 50% off and 85% right in sign). RPBE met it. Trends between faces are barely tested. No measured case had a halogen, a precursor or a large ligand, or was on Mo or a silicide.", "In all 26 whole reactions that were checked against tabulated enthalpies (of metal halides, carbonyls and RuO₄), all four methods put the way from the gaseous precursor to the film too far uphill, by a mean 1.6 to 1.9 eV a molecule (47% to 57% of the mean size). Their spread doesn't show this error, and how it's shared among the steps is unknown.", "A random 162 steps were searched again on PET-MAD alone, about three times as hard and from another seed. In rev-vdW-DF2 its top was over 0.1 eV lower (about 14% of a typical barrier) in 24, and that much higher in 11. Only 10 of the lower ones were converged saddles that lead to the products, and those were at most 0.5 eV lower.", "As a test of the program alone, VASP made r²SCAN+rVV10 single points on the same structures for 1099 steps of smaller fragments without spin. Its barriers differed from our DFT code's by a mean 0.004 eV (0.6% of their mean size), and by at most 0.03."], "outcome": "The top is a saddle that was converged on DFT's forces, with a negative curvature along its mode. DFT relaxations from its two sides gave the structures before and after it. Those could stop at 0.05 eV/Å, so either may be a shelf and no true minimum. It's the highest point of a path of several stages, not all of which DFT followed. The reactants are still whole on both sides of this saddle, so it only changes how they're bound. A further search went on from there towards the products, and its top lies 0.19 eV lower in rev-vdW-DF2.", "reaction_energy_eV": {"rev-vdW-DF2": -0.15, "r²SCAN+rVV10": -0.04, "optB88-vdW": -0.19, "RPBE": -0.51, "range": "0.47 eV, 211% of their mean size (0.15 eV without RPBE)", "signs": "agree"}, "in_rev-vdW-DF2": {"apart": {"Al(CH3CH(CH2)CH3)(Me-amd)*": "Al to 3 Al; N to 1 Al; C to 1 Al; N to 2 Al", "Al(CH3CH(CH2)CH3)*": "Al to 4 Al", "Me-amd*": "N to 2 Al (×2); C to 1 Al"}, "along_the_path": {"before": {"eV_against_the_top_on_the_structures_mesh": -0.76, "parting_Al1–N19_Å": 1.98, "bonded": "Al to 3 Al; N to 1 Al (×2); C to 1 Al"}, "top": {"eV_against_the_top_on_the_structures_mesh": 0.0, "parting_Al1–N19_Å": 1.97, "bonded": "Al to 3 Al; N to 1 Al (×2); C to 1 Al"}, "after": {"eV_against_the_top_on_the_structures_mesh": -0.55, "parting_Al1–N19_Å": 2.06, "bonded": "Al to 4 Al; N to 1 Al; C to 1 Al; N to 2 Al"}}, "at_the_top": {"bonds_to_the_slab_Å": {"Al1–Al(s)": [2.52, 2.96, 3.17], "N19–Al(s)": [1.98], "C20–Al(s)": [2.08], "N25–Al(s)": [1.89]}, "own_bonds_Å": {"Al1–C2": 1.99, "C2–C5": 1.54, "C5–C7": 1.53, "C5–C11": 1.53, "Al1–N19": 1.97, "C15–N19": 1.48, "N19–C20": 1.59, "C20–C21": 1.53, "C20–N25": 1.48, "N25–C26": 1.47}, "bader_charge_e": "not given, as its basins were doubtful", "work_function_eV": {"clean": 4.24, "with_it": 3.81}, "largest_move_of_a_slab_atom_Å": 0.19, "structure_Å": "Al1 0.00 0.00 2.16; C2 0.52 -0.24 4.06; H3 0.36 -1.30 4.31; H4 -0.23 0.32 4.66; C5 1.94 0.18 4.49; H6 2.00 0.11 5.59; C7 3.00 -0.75 3.91; H8 4.01 -0.49 4.28; H9 3.03 -0.68 2.81; H10 2.81 -1.80 4.17; C11 2.24 1.63 4.11; H12 1.50 2.33 4.55; H13 2.21 1.76 3.01; H14 3.24 1.94 4.45; C15 -2.46 -1.42 2.80; H16 -3.50 -1.69 2.53; H17 -1.85 -2.33 2.71; H18 -2.44 -1.10 3.85; N19 -1.92 -0.38 1.89; C20 -2.75 0.97 1.85; C21 -3.68 1.10 3.05; H22 -3.16 1.08 4.02; H23 -4.22 2.06 2.97; H24 -4.45 0.31 3.06; N25 -1.80 2.10 1.75; C26 -1.47 2.85 2.97; H27 -1.13 2.19 3.80; H28 -0.64 3.53 2.74; H29 -2.31 3.46 3.35; Al(s) 0.33 1.07 -0.09; Al(s) 2.14 -0.98 0.04; Al(s) -1.78 -0.96 0.00; Al(s) -3.81 0.98 0.05; Al(s) -1.77 2.95 0.07"}}, "notes": ["Whatever has over nine atoms other than H is in a wider cell than the rest. Each energy is taken against its own cell's clean slab."], "run_times": ["a search for a fragment's poses with the learned potential PET-MAD (155 atoms): 1,211 s on 16 vCPUs (AMD EPYC).", "a search for a step's saddles with the learned potential PET-MAD, 2 runs (155 atoms): 2,932 to 3,367 s each on 16 vCPUs (AMD EPYC, Intel Xeon).", "rev-vdW-DF2 search for a saddle and its ends in our DFT code, with the learned potential PET-MAD choosing the steps, 2 runs (155 atoms): 1,715 to 2,457 s each on 16 vCPUs (AMD EPYC).", "rev-vdW-DF2 relaxation of a slab in our DFT code (126 atoms): 69 s on 16 vCPUs (Intel Xeon).", "rev-vdW-DF2 single point on a slab in our DFT code, with a search for lower electronic states, 3 runs (126 to 155 atoms): 56 to 1,208 s each on 16 vCPUs (AMD EPYC, Intel Xeon).", "r²SCAN+rVV10 single point on a slab in our DFT code, with a search for lower electronic states, 2 runs (126 to 155 atoms): 351 to 648 s each on 16 vCPUs (AMD EPYC, Intel Xeon).", "optB88-vdW single point on a slab in our DFT code, with a search for lower electronic states, 2 runs (126 to 155 atoms): 313 to 435 s each on 16 vCPUs (Intel Xeon).", "RPBE single point on a slab in our DFT code, with a search for lower electronic states, 2 runs (126 to 155 atoms): 76 to 184 s each on 16 vCPUs (AMD EPYC, Intel Xeon).", "searches for saddles and their ends with a learned potential, and not DFT (155 atoms): 34 s on one shared H100.", "rev-vdW-DF2 force constants of an adsorbate by finite differences in our DFT code, 5 runs (155 atoms): 888 to 1,880 s each on 16 vCPUs (AMD EPYC, Intel Xeon)."]}